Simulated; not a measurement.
{"formula": "Mn3Al5", "space_group": "I4/mmm", "property": "plasma frequency and Fermi velocity", "method": {"name": "r²SCAN", "program": "The DFT code and BoltzTraP2 26.3.1", "known_error": "In our tests on 28 metals, its plasma frequencies missed the measured ones by 13% in the median and were mostly too high, most of all in the magnets Fe and FeSn, at 1.7 and 2.6 times the measured."}, "notes": ["BoltzTraP2 interpolated the bands from 161 irreducible k-points. The sums over the Fermi surface are at 300 K, without spin–orbit coupling. The plasma frequency is Drude's, unscreened. All electrons are taken to have one mean free path λ, which isn't calculated. Correlations that make electrons heavier are left out.", "These are the figures of the magnetic order that is given, and can change much with that order.", "The remaining notes are on the crystal's structure and ground state.", "A non-collinear magnetic order, of which none was calculated, may be lower.", "r²SCAN can give a metal moments that are too large, or that the real one lacks, and can choose the wrong order.", "r²SCAN's large moments on Mn made several metals' volumes over 5% too large in our tests."], "caution": "The crystal's structure or ground state is in some doubt; see the notes after the results.", "structure": {"cell": {"a": 3.879, "c": 14.979}, "sites": [["Mn", "2a", 0, 0, 0], ["Mn", "4e", 0, 0, 0.2495], ["Al", "2b", 0, 0, 0.5], ["Al", "8g", 0, 0.5, 0.1312]], "relaxed_in": "r²SCAN", "starting_structure": "a calculated one from the Alexandria database"}, "values": {"plasma_frequency_eV": 3.49, "rms_fermi_velocity_1e5_m_per_s": 4.74, "resistivity_times_mean_free_path_1e-16_ohm_m2": 20.4, "lowest_plasma_frequency_eV": 3.42, "highest_plasma_frequency_eV": 3.52, "resistivity_times_mean_free_path_along_best_axis_1e-16_ohm_m2": 20.1, "resistivity_times_mean_free_path_along_worst_axis_1e-16_ohm_m2": 21.0, "spin_polarisation_of_current_percent": -26}, "ground_state": {"method": "r²SCAN", "program": "dft", "energy_above_hull_meV_per_atom": 0, "magnetic_order": "ferrimagnetic"}, "notes_on_the_results": {"notes": ["The plasma frequency is 3.52 eV in the ab plane and 3.42 along c, with a root mean square of 3.49.", "The resistivity times λ is 20.1 × 10⁻¹⁶ Ω m² in the ab plane and 21.0 along c, with a harmonic mean of 20.4.", "The mean plasma frequency is 2.12 eV for the majority spin and 2.77 eV for the minority spin, which add in squares. In these sums the two spins have 0.11 and 0.18 states per eV and atom, with root-mean-square velocities of 4.70 and 4.77 × 10⁵ m/s. With one relaxation time, the current's spin polarisation is 26%, in favour of the minority spin.", "The remaining notes are on the crystal's structure and ground state.", "Against the structure on which the magnetic orders were first compared, the lowest one's relaxation strains the crystal by up to 2.1% and shifts atoms by up to 0.06 Å."]}, "run_times": {"this_property": ["r²SCAN single point with band energies, 3 runs (8 atoms, 800 k-points, spin-polarised): from 9 s (bands at 87 k-points) to 11 s (bands at 320 k-points) on 16 vCPUs (AMD EPYC), summing to 30 s.", "BoltzTraP2, band interpolation and Boltzmann transport, 2 runs (8 atoms, 9 bands): 6 s (87 irreducible k-points) and 6 s (161 irreducible k-points) on 4 vCPUs (AMD EPYC).", "Together these used 8.8 vCPU-minutes."]}}